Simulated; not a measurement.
{"formula": "Y3O4Br", "space_group": "Cmcm", "property": "point defect", "of": {"defect": "interstitial Br"}, "method": {"name": "HSE06 supercell at one k-point, with the atoms held where r²SCAN left them after a search in PBEsol, and corrected for its size", "program": "VASP 6.6.1, with our DFT code for the band gap and the permittivities, and pydefect 0.10.1 for the correction", "known_error": "This sort of defect wasn't checked systematically, but donors' levels deeper than 0.1 eV were 0.3 eV from measured ones on average, and anion vacancies' 0.5 eV; it binds localised holes less deeply than our study in r²SCAN, by up to 2 eV in the widest gaps."}, "notes": ["Charges from +1 to −1 were calculated, in a supercell of 80 atoms whose images lie 11.6 Å apart. There, at one mean-value k-point, away from Γ, VASP relaxed twelve defect structures with PBEsol, and then, with r²SCAN, the best at each charge that the defect held. A relaxation stops, often at its first step in the second functional, once it is predicted to gain under 4 meV more in the first or 8 meV in the second, and that gain is counted. One that runs out of steps may have up to 50 meV left. The size correction (after Kumagai and Oba) uses a static permittivity of 9.4 to 15.0 by axis.", "Only its likeliest places were calculated, so a lower one may have been missed. Only the nearest neighbours are listed, so longer bonds may be left out.", "The remaining notes are on the crystal's structure and ground state.", "The gap in r²SCAN is typically 20 to 30% too narrow, by our tests."], "caution": "Some of these results are doubtful; see the notes after them.", "values": {"host_band_gap_eV": 5.77, "stable_charges": [1, -1], "further_charges_may_be_stable": true, "transition_levels": [{"charges": "+1/-1", "above_valence_band_eV": 2.31, "below_conduction_band_eV": 3.46}]}, "structure": {"cell": {"a": 4.064, "b": 11.721, "c": 11.616}, "sites": [["Y", "4c", 0, 0.3819, 0.25], ["Y", "8f", 0, 0.3141, 0.603], ["O", "4c", 0, 0.5666, 0.25], ["O", "4c", 0, 0.809, 0.25], ["O", "8f", 0, 0.27, 0.0896], ["Br", "4a", 0, 0, 0]], "relaxed_in": "r²SCAN", "starting_structure": "a calculated one from the Materials Project"}, "ground_state": {"method": "r²SCAN", "program": "our DFT code", "energy_above_hull_meV_per_atom": 0, "magnetic_order": "none"}, "notes_on_the_results": {"notes": ["VASP then ran HSE06 on four of the defect's structures and on the perfect cell, with the atoms held. Those are the states that were stable in r²SCAN or might become so, and the hybrid hasn't tested any other charge. The valence-band top is the perfect cell's highest level, moved by r²SCAN's step from its k-point to the true top, and the gap of 5.8 eV is HSE06's by our DFT code.", "As the Fermi level rises through the gap, the defect's charge goes from +1 to −1. (+1/−1) lies 2.31 eV above the valence-band top and 3.46 eV below the conduction-band bottom. It takes more than one electron at once, but there the charge 0 lies 0.08 eV higher, so near that a negative U isn't shown.", "Counting from the valence-band top, the study from r²SCAN's energies, in the same gap, has (+1/0) unsettled at 2.05 eV; (0/−1) at 2.40 eV. That study's energy at a charge of 0 isn't plain r²SCAN's, whose self-interaction tends to spread a carrier. The trapped hole's energy is taken from its orbital, as calculated in the same structure without that carrier.", "At a charge of −1, it has 5 O at 2.79 to 3.08 Å, 6 Y at 2.97 to 3.02 Å and 2 Br at 3.37 Å, and 2 O atoms have moved 0.8 Å away from it. At a charge of +1, it has 2 O at 2.07 Å.", "With self-interaction taken out, the study in r²SCAN traps a hole 2.40 eV from the valence-band top, at a charge of 0. Methods can differ by half an eV or more on such a carrier, even on one structure.", "HSE06 often makes so wide a gap too narrow, by a few tenths of an eV or, in the widest, by over 2 eV, so levels may lie further from one edge or both than is given, and one just inside the true gap may be missed."]}, "run_times": {"this_property": ["Our DFT code, r²SCAN single point (16 atoms, 40 k-points): 7 s on 4 vCPUs (Intel Xeon 6975P-C).", "Our DFT code, HSE06 single point with band energies (16 atoms, 24 k-points, bands at 1 k-point): 62 s on 16 vCPUs (AMD EPYC).", "Our DFT code, r²SCAN single point with band energies (16 atoms, 96 k-points, bands at 4 k-points): 12 s on 4 vCPUs (AMD EPYC).", "Our DFT code, r²SCAN DFPT Γ-point phonons, permittivity and Born charges with their ground state (16 atoms, 40 k-points, further k-points of its own for the field's response): 46 s on 16 vCPUs (AMD EPYC).", "pydefect, finite-size charge corrections, 22 runs: 2 to 4 s each on 4 vCPUs (AMD EPYC), summing to 67 s.", "Its runs, timed or not, include those on the perfect crystal, and the semilocal search for the defect's structures."]}}